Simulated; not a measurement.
{"formula": "YAuSe2", "space_group": "Ama2", "property": "effective masses", "method": {"name": "r²SCAN without spin–orbit coupling or phonons, as the bare bands' conductivity masses, averaged over each edge's carriers at 300 K", "program": "The DFT code and BoltzTraP2 26.3.1", "known_error": "In our tests against HSE06 with spin–orbit coupling, r²SCAN's mean masses were 8% off for the electrons of 12 semiconductors and 13% off for the holes of nine, which were mostly too light."}, "notes": ["A carrier's mass is the harmonic mean over directions.", "The distance to the next band is the least at one k-point, among the states within 0.1 eV of the edge.", "Spin–orbit coupling on its heavy atoms can change the masses markedly.", "Coordinates of k are in the reciprocal axes of the conventional cell.", "The remaining notes are on the crystal's structure and ground state.", "The gap in r²SCAN is typically 20 to 30% too narrow, by our tests."], "caution": "The crystal's structure or ground state is in some doubt; see the notes after the results.", "structure": {"cell": {"a": 7.841, "b": 3.906, "c": 12.491}, "sites": [["Y", "4b", 0.25, 0.0133, 0], ["Au", "4a", 0, 0, 0.1959], ["Se", "4a", 0, 0, 0.4241], ["Se", "4b", 0.25, 0.1046, 0.6847]], "relaxed_in": "r²SCAN", "starting_structure": "a calculated one from the Alexandria database"}, "values": {"electron_mass_mₑ": 0.35, "electron_masses_by_direction_mₑ": {"along a": 0.22, "along b": 0.26, "along c": 6.8}, "electron_density_of_states_mass_mₑ": 1.1, "effective_density_of_conduction_states_at_300_K_per_cm3": 3e+19, "conduction_bottom_at": "zone-boundary point k = (0.5, 0.5, 0.5)", "distance_to_the_next_conduction_band_eV": 0.0, "hole_mass_mₑ": 0.41, "hole_masses_by_direction_mₑ": {"along c": 0.16, "along a": 1.2, "along b": 2.7}, "hole_density_of_states_mass_mₑ": 0.94, "effective_density_of_valence_states_at_300_K_per_cm3": 2.3e+19, "valence_top_at": "zone-boundary point k = (0, 0, 1)", "distance_to_the_next_valence_band_eV": 0.09}, "ground_state": {"method": "r²SCAN", "program": "dft", "energy_above_hull_meV_per_atom": 88, "magnetic_order": "none"}, "notes_on_the_results": {"notes": ["The remaining notes are on the crystal's structure and ground state.", "Another structure of this formula, one built by analogy with a form of YAgSe₂, in space group Pnma, lies 32 meV per atom below the crystal."]}, "run_times": {"this_property": ["r²SCAN single point with band energies (8 atoms, 48 k-points, bands at 66 k-points): 40 s on 4 vCPUs (Intel Xeon).", "r²SCAN single point with band energies, 5 runs (8 atoms, 48 k-points): from 16 s (bands at 260 k-points) to 43 s (bands at 320 k-points) on 16 vCPUs, summing to 2.4 min.", "BoltzTraP2, band interpolation and Boltzmann transport (8 atoms, 4 bands, 827 irreducible k-points): 30 s on 4 vCPUs (AMD EPYC).", "Together these used 43 vCPU-minutes."]}}